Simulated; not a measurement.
{"formula": "Cu3(TeO3)2Br2", "space_group": "C2/m", "property": "magnetic ground state among collinear orders", "method": {"name": "r²SCAN+rVV10", "program": "dft", "known_error": "On insulators without a U in our tests, it told rightly whether a magnet has a net moment or is an antiferromagnet in 124 of 135, missed measured ordered moments by 0.4 μB on average, and gave an order to 9 of 22 that really have none. Its competing phases and elements may have used one too. Put on one zero, their energies agreed within 0.13 meV per atom in nine of ten, but about one magnetic run in fifty ended in another state."}, "notes": ["The moments are spins alone, and a site's is that within a sphere whose radius is about 0.4 of its atom's shortest bond.", "A label such as Cu1 counts that element's sites, in the structure's order.", "The values with spin–orbit coupling rest on a further run, with no atom moved and the spins started along c. All the others leave it out.", "r²SCAN binds monovalent Cu in oxides too weakly against divalent Cu and the metal, by about 0.1 eV for each Cu atom in our test against measurement. So it makes Cu₂O unstable against CuO and Cu, though the real one is stable. r²SCAN binds monovalent Cu in halides too weakly against divalent Cu and the metal, by 0.3 to 0.5 eV for each Cu atom in our tests against measurement. So it makes the real CuCl, CuBr and CuI unstable, and halides with less Cu too stable.", "Without a U, the gap in r²SCAN+rVV10 of a compound with moments on an open d shell can be several times too narrow."], "caution": "Some of these results are doubtful; see the notes after them.", "values": {"magnetic_order": "antiferromagnetic", "kind_of_order_is_decided_in_this_method": true, "net_moment_μB_per_formula_unit": 0.0, "site_moments_μB": {"Cu1": [0.59, -0.59], "Cu2": [0.62, -0.62], "Br": [0.04, -0.04], "O1": [0.05, -0.05]}, "with_spin_orbit": {"sizes_of_spin_moments_μB": {"Cu": 0.6}}, "without_it_on_the_same_k_points": {"sizes_of_spin_moments_μB": {"Cu": 0.61}}, "list_of_orders": [{"order": "the ground state's order (spins opposed in none of the Cu2–Cu2 pairs at 3.10 Å, all of the Cu1–Cu2 pairs at 3.48 Å, none at 3.68 Å, all of the Cu2–Cu2 pairs at 5.60 Å and none at 5.64 Å)", "energy_meV_per_magnetic_atom": -72}, {"order": "spins opposed in none of the Cu2–Cu2 pairs at 3.10 Å, all of the Cu1–Cu2 pairs at 3.48 Å, all at 3.68 Å, none of the Cu2–Cu2 pairs at 5.60 Å and all at 5.64 Å", "energy_meV_per_magnetic_atom": -71}, {"order": "spins opposed in none of the Cu2–Cu2 pairs at 3.10 Å, all of the Cu1–Cu2 pairs at 3.48 Å, none at 3.68 Å, all of the Cu2–Cu2 pairs at 5.60 Å and all at 5.64 Å", "energy_meV_per_magnetic_atom": -70}, {"order": "spins opposed in all of the Cu2–Cu2 pairs at 3.10 Å, half of the Cu1–Cu2 pairs at 3.48 Å, all at 3.68 Å, half of the Cu2–Cu2 pairs at 5.60 Å and all at 5.64 Å", "energy_meV_per_magnetic_atom": -50}, {"order": "parallel spins", "energy_meV_per_magnetic_atom": 0}]}, "structure": {"cell": {"a": 9.304, "b": 6.239, "c": 8.133, "beta": 107.83}, "sites": [["Cu", "2a", 0, 0, 0], ["Cu", "4i", 0.4119, 0, 0.1358], ["Te", "4i", 0.1621, 0, 0.7361], ["Br", "4i", 0.2899, 0, 0.3623], ["O", "4i", 0.3611, 0, 0.8715], ["O", "8j", 0.0836, 0.1961, 0.869]], "relaxed_in": "r²SCAN+rVV10", "starting_structure": "a measured one from the Crystallography Open Database"}, "ground_state": {"method": "r²SCAN+rVV10", "program": "dft", "energy_above_hull_meV_per_atom": 6}, "notes_on_the_results": {"notes": ["By their coarse meshes of k-points, the list's energies can be several meV off.", "Spins are parallel out to 3.13 Å, and opposed in all of the Cu1–Cu2 pairs at 3.49 Å and in none at 3.65 Å. The spins form alternating (010) layers, 3.1 Å apart.", "This is the lowest state found from 15 collinear starts. The list's distances and energies, per Cu, are from rougher runs with fewer k-points, on the structure relaxed from parallel spins. With the two compared states relaxed and with the full k-points, this state lies 78 meV per Cu below parallel spins. The list leaves out further states, from −68 up."]}}